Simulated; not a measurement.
{"formula": "Sr2BiRhO6", "space_group": "C2/m", "property": "lattice thermal conductivity", "of": {"temperature_K": 300}, "method": {"name": "harmonic phonons by finite displacements in r²SCAN", "program": "Our DFT code for the forces and phonopy 4.13 for the interpolation, with our own scripts for the force constants and sums", "known_error": "In our tests of r²SCAN, 11 of 136 crystals with a measured structure had an imaginary mode, and in 7 crystals whose lowest mode was at 20i to 73i cm⁻¹, VASP's lay within 9 cm⁻¹ of it."}, "notes": ["Wavevectors q are in the reciprocal axes of the conventional cell.", "The vibrations are calculated without spin–orbit coupling, which can shift them with such heavy atoms."], "caution": "Some of these results are doubtful; see the notes after them.", "structure": {"cell": {"a": 9.889, "b": 5.708, "c": 5.858, "beta": 125.34}, "sites": [["Sr", "4i", 0.2459, 0, 0.7351], ["Bi", "2a", 0, 0, 0], ["Rh", "2d", 0, 0.5, 0.5], ["O", "4i", 0.2575, 0, 0.1673], ["O", "8j", 0.053, 0.2551, 0.3087]], "relaxed_in": "r²SCAN", "starting_structure": "a calculated one, made by putting other elements into a structure from the Materials Project or the Crystallography Open Database and relaxing it with the learned potential PET-OMat"}, "values": {"conductivity_W_per_m_K": null}, "ground_state": {"method": "r²SCAN", "program": "our DFT code", "energy_above_hull_meV_per_atom": 38, "magnetic_order": "none"}, "notes_on_the_results": {"notes": ["No conductivity was calculated, since the Boltzmann equation needs every phonon to be real.", "With so small a gap the electrons are smeared by 0.15 eV, as a metal's are, which can put some of them across it.", "There are imaginary modes at 2 of the 6 wavevectors that were calculated. The lowest calculated mode is 75i cm⁻¹ at the zone-boundary point q = (1, 0, 0). It has 54% of its kinetic energy on Sr and 46% on O. O moves furthest. So the crystal would distort at 0 K, unless zero-point motion prevents it. Heat can make such a structure stable, which harmonic phonons can't show.", "The remaining notes are on the crystal's structure and ground state.", "In r²SCAN, a gap as narrow as this crystal's is often half the real one, or less."]}, "run_times": {"this_property": ["Our DFT code, r²SCAN single point, 85 runs: from 7 s (10 atoms, 8×8×8 k-mesh) to 51 s (20 atoms, 256 k-points) on 16 vCPUs, summing to 39 min.", "phonopy, phonon spectrum and thermal properties from given force constants (10 atoms): 2 s on 4 vCPUs (AMD EPYC).", "phonopy, phonon density of states from given force constants (10 atoms): 1 s on 4 vCPUs (AMD EPYC).", "Together these used 10 vCPU-hours."]}}